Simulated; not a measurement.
{"formula": "Ca(N3)2", "space_group": "Fddd", "property": "point defect", "of": {"defect": "N vacancy", "site": ["N", "16g", 0.125, 0.125, 0.4994]}, "method": {"name": "DD-RSH-CAM supercell at one k-point, with the atoms held where r²SCAN left them after a search in PBEsol, and corrected for its size", "program": "VASP 6.6.1, with our DFT code for the band gap and the permittivities, and pydefect 0.10.1 for the correction", "known_error": "Seven anion vacancies' levels were 0.2 eV from measured ones on average."}, "notes": ["Each charge's spin was chosen at a k-point that splits degenerate levels, and in PBEsol unless another came close there, so a higher one may be the true one.", "The remaining notes are on the crystal's structure and ground state.", "r²SCAN makes azides too stable beside N₂. So an azide can seem stable though the real one would release energy by giving off N₂.", "The gap in r²SCAN is typically 20 to 30% too narrow, by our tests."], "caution": "Some of these results are doubtful; see the notes after them.", "structure": {"origin_choice": 2, "cell": {"a": 5.909, "b": 11.049, "c": 11.28}, "sites": [["Ca", "8a", 0.125, 0.125, 0.125], ["N", "16g", 0.125, 0.125, 0.4994], ["N", "32h", 0.0261, 0.3065, 0.9986]], "relaxed_in": "r²SCAN", "starting_structure": "a calculated one from the Materials Project"}, "values": {"host_band_gap_eV": 6.55, "stable_charges": [1, 0, -1], "transition_levels": [{"charges": "+1/0", "above_valence_band_eV": 4.75, "below_conduction_band_eV": 1.8}, {"charges": "0/-1", "above_valence_band_eV": 6.14, "below_conduction_band_eV": 0.41}]}, "ground_state": {"method": "r²SCAN", "program": "our DFT code", "energy_above_hull_meV_per_atom": 86, "magnetic_order": "none"}, "notes_on_the_results": {"notes": ["Charges from +3 to −1 were calculated, in a supercell of 56 atoms whose images lie 9.9 Å apart. There, at one mean-value k-point, away from Γ, VASP relaxed 16 defect structures with PBEsol, and then, with r²SCAN, the best at each charge that the defect held. A relaxation stops, often at its first step in the second functional, once it is predicted to gain under 4 meV more in the first or 8 meV in the second, and that gain is counted. One that runs out of steps may have up to 50 meV left. The size correction (after Kumagai and Oba) uses a static permittivity of 5.1 to 9.6 by axis. Of two sites it is on the one that is lowest at a charge of +1, by 0.01 eV in PBEsol. Its other charges were started only there, and on another site its levels may differ.", "VASP then ran DD-RSH-CAM on three of the defect's structures and on the perfect cell, with the atoms held. Those are the states that were stable in r²SCAN or might become so, and the hybrid hasn't tested any other charge. The valence-band top is the perfect cell's highest level, moved by r²SCAN's step from its k-point to the true top, and the gap of 6.5 eV is DD-RSH-CAM's by our DFT code. DD-RSH-CAM's share of exact exchange falls from 100% at short range to 33% at long range, which is the inverse of the crystal's electronic permittivity, and is half way between at 0.3 Å.", "As the Fermi level rises through the gap, the defect's charge goes from +1 to 0, then −1. (+1/0) lies 4.75 eV above the valence-band top and 1.80 eV below the conduction-band bottom. (0/−1) lies 6.14 eV above the valence-band top and 0.41 eV below the conduction-band bottom.", "Counting from the valence-band top, the study from r²SCAN's energies, in HSE06's gap of 4.8 eV, has (+1/0) at 3.49 eV; (0/−1) at 4.52 eV. That puts (+1/0) 1.28 eV and (0/−1) 0.25 eV below HSE06's conduction-band bottom.", "At a charge of +1, its 2 nearest N (at first 1.17 Å away) move about 0.6 Å inwards, and two N have formed a bond of 1.11 Å. At a charge of 0, with one unpaired electron and 92% of the atoms' spin on two N, its 2 nearest N (at first 1.17 Å away) move about 0.6 Å inwards, and two N have formed a bond of 1.18 Å. At a charge of −1, with two unpaired electrons and 81% of the atoms' spin on two N, its 2 nearest N (at first 1.17 Å away) move about 0.55 Å inwards, and two N have formed a bond of 1.25 Å.", "At a charge of −1, DD-RSH-CAM leaves a force of 2.6 eV/Å, net of any in the perfect cell, on an atom, so that state might gain up to some tenths of an eV by relaxing.", "In the study in r²SCAN, the last electron at a charge of −1 is bound hardly more deeply, if at all, than one that traps itself in the perfect crystal, which gains 0.86 eV with its self-interaction avoided. So it may belong or pass to the host, and that charge may not be stable.", "The remaining notes are on the crystal's structure and ground state.", "Learned potentials relaxed some other structures of this formula and put them higher, and DFT didn't calculate them, so one may still be lower."]}, "run_times": {"this_property": ["Our DFT code, r²SCAN DFPT permittivity and Born charges with their ground state (14 atoms, 45 k-points, further k-points of its own for the field's response): 9 s on 16 vCPUs (AMD EPYC).", "Our DFT code, RPA@r²SCAN dielectric matrix at one q-point with its ground state (14 atoms, 3 k-points, 768 empty bands, 150 eV screening cutoff): 9 s on 16 vCPUs (AMD EPYC).", "Our DFT code, DD-RSH-CAM single point (14 atoms, 45 k-points): 27 s on 16 vCPUs (AMD EPYC).", "Our DFT code, DD-RSH-CAM's screened stand-in single point with band energies (14 atoms, 45 k-points, bands at 4 k-points): 52 s on 16 vCPUs (AMD EPYC).", "Our DFT code, r²SCAN single point (14 atoms, 45 k-points): 6 s on 4 vCPUs (Intel Xeon Platinum 8259CL).", "Our DFT code, HSE06 single point with band energies (14 atoms, 45 k-points, bands at 4 k-points): 38 s on 16 vCPUs (AMD EPYC).", "Our DFT code, r²SCAN single point with band energies (14 atoms, 5×5×5 k-mesh, bands at 4 k-points): 9 s on 4 vCPUs (AMD EPYC).", "Our DFT code, r²SCAN DFPT Γ-point phonons, permittivity and Born charges with their ground state (14 atoms, 45 k-points, further k-points of its own for the field's response): 15 s on 16 vCPUs (AMD EPYC).", "pydefect, finite-size charge corrections, 17 runs: 2 to 3 s each on 4 vCPUs, summing to 48 s.", "Its runs, timed or not, include those on the perfect crystal, and the semilocal search for the defect's structures."]}}